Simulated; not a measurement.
{"formula": "C10H16Cl5Cu3N4Se2", "space_group": "C2/c", "property": "spin–orbit splittings at the band edges", "method": {"name": "r²SCAN with spin–orbit coupling", "program": "dft", "known_error": "In our tests on 11 semiconductors with no atom heavier than tellurium, r²SCAN's split-off energies were typically 5% under the measured ones (in Carrier and Wei, arXiv:cond-mat/0403409), while its gaps are usually too narrow, and its spin splittings have had only one test against measurement (Sakano et al., arXiv:1205.3005)."}, "notes": ["The bands, and so the gap, were made self-consistent with spin–orbit coupling, with no atom moved.", "The crystal has an inversion, which with time reversal keeps every level twofold, so no band's spins are split.", "Coordinates of k are in the reciprocal axes of the conventional cell.", "The remaining notes are on the crystal's structure and ground state.", "r²SCAN binds monovalent Cu in halides too weakly against divalent Cu and the metal, by 0.3 to 0.5 eV for each Cu atom in our tests against measurement. So it makes the real CuCl, CuBr and CuI unstable, and halides with less Cu too stable.", "r²SCAN+rVV10 puts Cu's and Ag's filled d levels too high, so such a compound's gap is typically 0.6 to 1.1 eV too narrow, and can close."], "values": {"r²SCAN_gap_without_the_coupling_eV": 0.73, "r²SCAN_gap_with_the_coupling_eV": 0.7, "valence_top_at": "near k = (0.5, 0, 0)", "conduction_bottom_at": "zone-boundary point k = (0, 1, 0)", "valence_spin_splitting_meV": 0, "valence_spin_splitting_coefficient_α_eV_Å": 0, "conduction_spin_splitting_meV": 0, "conduction_spin_splitting_coefficient_α_eV_Å": 0}, "structure": {"cell": {"a": 12.184, "b": 12.176, "c": 13.733, "beta": 108.87}, "sites": [["N", "8f", 0.1527, 0.2237, 0.3014], ["N", "8f", 0.1771, 0.1284, 0.1765], ["H", "8f", 0.0352, 0.2935, 0.3667], ["H", "8f", 0.1222, 0.1839, 0.4378], ["H", "8f", 0.1384, 0.0662, 0.0289], ["H", "8f", 0.1344, 0.0315, 0.6242], ["H", "8f", 0.1827, 0.3169, 0.4349], ["H", "8f", 0.1953, 0.3818, 0.2548], ["H", "8f", 0.2282, 0.2603, 0.0969], ["H", "8f", 0.2294, 0.4819, 0.8822], ["Cu", "4e", 0, 0.7483, 0.25], ["Cu", "8f", 0.0009, 0.4316, 0.9081], ["C", "8f", 0.1212, 0.2561, 0.3909], ["C", "8f", 0.1464, 0.1212, 0.2622], ["C", "8f", 0.1805, 0.0389, 0.1076], ["C", "8f", 0.1881, 0.295, 0.2402], ["C", "8f", 0.2036, 0.2352, 0.162], ["Se", "8f", 0.0994, 0.0067, 0.8141], ["Cl", "4e", 0, 0.502, 0.25], ["Cl", "8f", 0.0062, 0.239, 0.9067], ["Cl", "8f", 0.152, 0.4988, 0.5462]], "relaxed_in": "r²SCAN+rVV10", "starting_structure": "a measured one from the Crystallography Open Database"}, "ground_state": {"method": "r²SCAN+rVV10", "program": "dft", "energy_above_hull_meV_per_atom": 262, "magnetic_order": "none"}, "notes_on_the_results": {"notes": ["Without the coupling, neither edge is a threefold level that lies clear of the other bands, so no split-off energy is given."]}, "run_times": {"this_property": ["r²SCAN single point, 2 runs (80 atoms): 11 s (12 k-points) and 24 s (45 k-points) on 16 vCPUs (AMD EPYC).", "r²SCAN single point with band energies, 3 runs (80 atoms, 30 k-points): from 40 s (bands at 43 k-points) to 53 s (bands at 53 k-points) on 16 vCPUs (AMD EPYC), summing to 2.2 min.", "r²SCAN+SOC single point with band energies (80 atoms, 18 k-points, with a search for the band edges over many further k-points): 55 s on 16 vCPUs (AMD EPYC).", "Together these used 60 vCPU-minutes."]}}